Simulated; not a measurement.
{"formula": "Sc5ZrAg4", "space_group": "P4/mmm", "property": "electric field gradients and quadrupole couplings", "method": {"name": "r²SCAN", "program": "dft", "known_error": "In our tests on 74 crystals, 83 quadrupole couplings of various elements lay typically 10% from the measured ones, and within 25% four times in five, though small ones can be far off."}, "notes": ["The gradients are for atoms at rest. Vzz is the tensor's principal value of largest size. A coupling is the size of eQVzz/h, for the isotope's tabulated quadrupole moment Q (Stone, IAEA, INDC(NDS)-0833, 2021). A site's number counts its element's sites in the structure's order."], "caution": "Some of these results are doubtful; see the notes after them.", "values": {"sites": {"Sc1": {"Vzz_1e21_V_per_m2": 0.16, "asymmetry": 0.0, "Vzz_axis": "along c", "isotope": "45Sc", "quadrupole_coupling_size_MHz": 0.832, "highest_NQR_line_MHz": 0.178}, "Sc2": {"Vzz_1e21_V_per_m2": -0.03}, "Sc3": {"Vzz_1e21_V_per_m2": -0.06, "asymmetry": 0.0, "Vzz_axis": "along c", "isotope": "45Sc", "quadrupole_coupling_size_MHz": 0.336, "highest_NQR_line_MHz": 0.072}, "Zr": {"Vzz_1e21_V_per_m2": 3.18, "asymmetry": 0.0, "isotope": "91Zr", "quadrupole_coupling_size_MHz": 13.5, "highest_NQR_line_MHz": 4.06}, "Ag1": {"Vzz_1e21_V_per_m2": -0.35, "asymmetry": 0.0}, "Ag2": {"Vzz_1e21_V_per_m2": -2.34, "asymmetry": 0.0}}}, "structure": {"cell": {"a": 3.36, "c": 18.332}, "sites": [["Sc", "1a", 0, 0, 0], ["Sc", "2g", 0, 0, 0.1905], ["Sc", "2g", 0, 0, 0.3828], ["Zr", "1d", 0.5, 0.5, 0.5], ["Ag", "2h", 0.5, 0.5, 0.0945], ["Ag", "2h", 0.5, 0.5, 0.2865]], "relaxed_in": "r²SCAN", "starting_structure": "a calculated one from the Alexandria database"}, "ground_state": {"method": "r²SCAN", "program": "dft", "energy_above_hull_meV_per_atom": 17, "magnetic_order": "none"}, "notes_on_the_results": {"notes": ["At Sc1, a coarser mesh of k-points changes the gradient by 16%.", "At Sc2, a coarser mesh of k-points changes the gradient by 78%.", "At Sc3, a coarser mesh of k-points changes the gradient by 32%.", "At Zr, Ag1 and Ag2, a coarser mesh of k-points may change the gradient by up to a quarter, or by 0.04 × 10²¹ V/m² where it is small.", "At Sc2 the asymmetry comes out as 0.00, with Vzz along c, and 45Sc's coupling and highest NQR line as 0.163 and 0.035 MHz. Only Vzz is given as a value, and it shows only that the gradient is near zero, since in a metal so small a one may be mostly the k-mesh's noise."]}, "run_times": {"this_property": ["r²SCAN single point with electric field gradients (10 atoms, 1,944 k-points): 20 s on 16 vCPUs (AMD EPYC).", "r²SCAN single point with electric field gradients (10 atoms, 900 k-points): 32 s on 4 vCPUs (AMD EPYC).", "Together these used 7.5 vCPU-minutes."]}}